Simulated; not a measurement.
{"formula": "Zr2Pt2AlBi", "space_group": "I-42d", "property": "lattice thermal conductivity", "of": {"temperature_K": 600}, "method": {"name": "the phonons' Boltzmann equation with three-phonon, four-phonon and isotope scattering, and wave-like tunnelling between branches, on forces from r²SCAN", "program": "The DFT code, phono3py 4.13 and FourPhonon 1.3, with our own scripts for the force constants", "known_error": "In our test of r²SCAN near 300 K on 44 crystals that are bonded in three dimensions, it lay typically 13% above single crystals' measured values and 50% above polycrystals', and one in ten was off by a factor of 2."}, "notes": ["The crystal is taken as perfectly ordered, and any mixing of its elements on one kind of site, as in a solid solution, would usually lower the conductivity, and greatly if their masses differ widely.", "The conductivity is a mean over directions, for the perfect lattice as it is at 0 K, whether or not that survives to this temperature.", "The force constants were fitted to the forces in 118 randomly displaced supercells, with Born charges found by perturbation theory with r²SCAN.", "The strongest bonds set the cubic forces' share, which says little of a loosely held atom.", "The carriers' medians are weighted by the heat that each mode carries, and that of the free path needn't be the product of the other two. These medians follow whichever modes still carry the heat, so more scattering can raise them.", "Branches are counted from the lowest at each wavevector.", "The phonons' mesh has 810 wavevectors, and a listed mode's share of the heat is that of all its equivalent wavevectors together. The modes nearest Γ also stand for the longer waves that the mesh misses, so their shares, and those of the lowest frequencies, depend on the mesh.", "Tunnelling between branches is in the conductivity, and is left out of the shares of the heat and of the medians.", "Wavevectors q are in the reciprocal axes of the conventional cell.", "The vibrations are calculated without spin–orbit coupling, which can shift them with such heavy atoms.", "The remaining notes are on the crystal's structure and ground state.", "In an intermetallic compound, boride, carbide or silicide of a transition metal, the gap in r²SCAN can be too wide as well as too narrow.", "With spin–orbit coupling a gap in r²SCAN is usually too narrow, so it needn't be nearer the real one than the gap without."], "structure": {"cell": {"a": 6.366, "c": 12.704}, "sites": [["Zr", "8c", 0, 0, 0.2454], ["Pt", "8d", 0.2289, 0.25, 0.125], ["Al", "4a", 0, 0, 0], ["Bi", "4b", 0, 0, 0.5]], "relaxed_in": "r²SCAN", "starting_structure": "a calculated one from the Open Quantum Materials Database"}, "values": {"conductivity_W_per_m_K": 4.8, "conductivity_by_axis_W_per_m_K": {"a": 5.0, "b": 5.0, "c": 4.5}, "isotopically_pure_conductivity_W_per_m_K": 4.8, "conductivity_in_100_nm_grains_W_per_m_K": 2.8, "conductivity_by_axis_within_one_100_nm_grain_W_per_m_K": {"a": 2.9, "b": 2.9, "c": 2.6}, "frequency_below_which_heat_is_carried_in_100_nm_grains_cm-1": {"50%": 55, "90%": 99}, "percent_of_heat_by_the_lowest_three_branches_in_100_nm_grains": 77, "lattice_thermal_diffusivity_mm2_per_s": 2.5, "isochoric_heat_capacity_MJ_per_m3_K": 1.9, "heat_carriers": {"median_free_path_nm": 60, "median_speed_km_per_s": 2.3, "median_lifetime_ps": 21, "percent_of_heat_capacity_that_carries_half_the_heat": 0.74}, "frequency_below_which_heat_is_carried_cm-1": {"50%": 44, "90%": 81}, "percent_of_heat_by_frequency_cm-1": {"0 to 20": 10, "20 to 40": 37, "40 to 60": 27, "60 to 80": 16, "80 to 100": 5, "100 to 120": 2, "over 120": 4}, "percent_of_heat_by_branch": {"1": 27, "2": 22, "3": 37, "4": 2, "5": 3, "6": 1, "7 to 36": 8}, "modes_that_carry_the_most_heat": [{"branch": 3, "at": "q = (1/9, 0, 0)", "equivalent_wavevectors": 4, "frequency_cm-1": 26, "speed_km_per_s": 4.3, "lifetime_ps": 150, "percent_of_heat": 9.3}, {"branch": 3, "at": "q = (1/9, 0, 1/5)", "equivalent_wavevectors": 8, "frequency_cm-1": 35, "speed_km_per_s": 4.3, "lifetime_ps": 52, "percent_of_heat": 5.2}, {"branch": 3, "at": "q = (0, 0, 1/5)", "equivalent_wavevectors": 2, "frequency_cm-1": 23, "speed_km_per_s": 4.4, "lifetime_ps": 120, "percent_of_heat": 3.4}, {"branch": 1, "at": "q = (1/9, 0, 1/5)", "equivalent_wavevectors": 8, "frequency_cm-1": 18, "speed_km_per_s": 2.3, "lifetime_ps": 100, "percent_of_heat": 2.8}, {"branch": 3, "at": "q = (1/9, 1/9, 1/5)", "equivalent_wavevectors": 8, "frequency_cm-1": 44, "speed_km_per_s": 4.2, "lifetime_ps": 28, "percent_of_heat": 2.5}, {"branch": 3, "at": "q = (1/9, 1/9, 0)", "equivalent_wavevectors": 4, "frequency_cm-1": 37, "speed_km_per_s": 4.3, "lifetime_ps": 41, "percent_of_heat": 2.2}, {"branch": 3, "at": "q = (2/9, 1/9, 1/5)", "equivalent_wavevectors": 16, "frequency_cm-1": 61, "speed_km_per_s": 3.8, "lifetime_ps": 15, "percent_of_heat": 1.8}, {"branch": 2, "at": "q = (1/9, 0, 0)", "equivalent_wavevectors": 4, "frequency_cm-1": 15, "speed_km_per_s": 2.5, "lifetime_ps": 71, "percent_of_heat": 1.5}], "heat_capacity_weighted_anharmonic_linewidth_percent_of_frequency": 1.4, "cubic_forces_at_classical_thermal_displacements_percent_of_harmonic": 19, "four_phonon_percent_of_heat_carrying_phonons_scattering": 5, "tunnelling_percent_of_conductivity": 3}, "ground_state": {"method": "r²SCAN", "program": "dft", "energy_above_hull_meV_per_atom": 0, "magnetic_order": "none"}, "notes_on_the_results": {"notes": ["The conductivity would be 6% higher without four-phonon scattering, and unchanged in the relaxation-time approximation.", "Our own correction for the longest sound waves, which phono3py's mesh samples poorly, gives 13% of the conductivity.", "The grains' walls are taken to scatter every phonon. The conductivity in grains includes 0.16 W/(m K) of tunnelling, which was calculated again with the walls' scattering added to the modes' widths. The values by axis within one grain include tunnelling.", "Tunnelling isn't calculated again for the mean values without four-phonon scattering and with one isotope of each element, but is held at 0.16 W/(m K).", "By the fitted force constants, the lowest optical mode at Γ is 82 cm⁻¹, moving the atoms mostly perpendicular to c, with 54% of its kinetic energy on Bi, 34% on Pt and 11% on Zr; and the lowest mode of the waves that double the cell, at the zone-boundary point q = (0, 0, 1), is 57 cm⁻¹, moving the atoms mostly perpendicular to c, with 45% of its kinetic energy on Pt, 40% on Bi and 14% on Zr. A mode can be low because its atoms are heavy, so these shares needn't show which atom is held most loosely.", "A separate calculation of its harmonic spectrum, by frozen waves, found no imaginary mode at its own wavevectors."]}, "run_times": {"this_property": ["Drawing of randomly displaced supercells: 1 s on 4 vCPUs (AMD EPYC).", "r²SCAN single point, 112 runs: from 10 s (36 atoms, 12 k-points) to 36 s (60 atoms, 16 k-points) on 16 vCPUs (AMD EPYC), summing to 34 min.", "r²SCAN single point, 10 runs (36 atoms, 9 k-points): 23 to 30 s each on 4 vCPUs (AMD EPYC), summing to 4.2 min.", "r²SCAN DFPT permittivity and Born charges with their ground state (12 atoms, 5×5×5 k-mesh, further k-points of its own for the field's response): 30 s on 16 vCPUs (AMD EPYC).", "phono3py and FourPhonon, phonon Boltzmann transport with three-phonon scattering and randomly sampled four-phonon processes, after a fit of force constants to given forces (12 atoms, 810 three-phonon q-points): 4.5 min on 16 vCPUs (Intel Xeon).", "Together these used 11 vCPU-hours."]}}